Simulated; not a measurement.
{"formula": "NaBaRh4P4", "space_group": "Cmmm", "property": "electric field gradients and quadrupole couplings", "method": {"name": "r²SCAN", "program": "dft", "known_error": "In our tests on 74 crystals, 83 quadrupole couplings of various elements lay typically 10% from the measured ones, and within 25% four times in five, though small ones can be far off."}, "notes": ["The gradients are for atoms at rest. Vzz is the tensor's principal value of largest size. A coupling is the size of eQVzz/h, for the isotope's tabulated quadrupole moment Q (Stone, IAEA, INDC(NDS)-0833, 2021). A site's number counts its element's sites in the structure's order."], "caution": "Some of these results are doubtful; see the notes after them.", "values": {"sites": {"Na": {"Vzz_1e21_V_per_m2": -0.23, "asymmetry": 0.79, "Vzz_axis": "along b", "isotope": "23Na", "quadrupole_coupling_size_MHz": 0.581, "highest_NQR_line_MHz": 0.319}, "Ba": {"Vzz_1e21_V_per_m2": -6.29, "asymmetry": 0.38, "isotope": "137Ba", "quadrupole_coupling_size_MHz": 35.9, "highest_NQR_line_MHz": 18.4}, "Rh": {"Vzz_1e21_V_per_m2": 2.57, "asymmetry": 0.67}, "P1": {"Vzz_1e21_V_per_m2": -2.89, "asymmetry": 0.45}, "P2": {"Vzz_1e21_V_per_m2": -3.28, "asymmetry": 0.26}}}, "structure": {"cell": {"a": 5.52, "b": 12.57, "c": 5.523}, "sites": [["Na", "2a", 0, 0, 0], ["Ba", "2c", 0.5, 0, 0.5], ["Rh", "8m", 0.25, 0.25, 0.2483], ["P", "4i", 0, 0.354, 0], ["P", "4j", 0, 0.1504, 0.5]], "relaxed_in": "r²SCAN", "starting_structure": "a calculated one, made by putting other elements into a structure from the Materials Project or the Crystallography Open Database and relaxing it with the learned potential PET-OMat"}, "ground_state": {"method": "r²SCAN", "program": "dft", "energy_above_hull_meV_per_atom": 0, "magnetic_order": "none"}, "notes_on_the_results": {"notes": ["At Ba, Rh, P1 and P2, a coarser mesh of k-points may change the gradient by up to a quarter, or by 0.04 × 10²¹ V/m² where it is small."]}, "run_times": {"this_property": ["r²SCAN single point with electric field gradients, 2 runs (10 atoms): 16 s (972 k-points) and 31 s (2,160 k-points) on 16 vCPUs (Intel Xeon)."]}}